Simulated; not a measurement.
{"formula": "Ca4AuBi", "space_group": "P2_1/m", "property": "orbital make-up of the electronic states", "method": {"name": "r²SCAN, with Löwdin's projections of the states", "program": "our DFT code", "known_error": "In our tests on 61 crystals, our DFT code and VASP agreed within 0.05 eV on a centre and 1 point on a share nine times in ten, but another choice of orbitals often changes a share by 10 to 60% of itself, and typically moves a centre by 0.1 eV, or by 0.3 for an early metal's d and 0.7 for a metal's p."}, "notes": ["Our DFT code projects the states on free atoms' orbitals, made orthogonal by Löwdin's method, and our own script averages over energy, so counts and shares are approximate.", "A shell's centre is the mean energy of the middle 80% of its filled states, over all its element's atoms, and its marks are the means around their 10% and 90% points. Its count includes its share of the bonds, so a formally empty shell has one too.", "Energies are from the Fermi level, and states are counted down to −12 eV, or −17 for Bi 6s and Bi 6p. A shell may have gaps between its marks, so its centre is a mean and needn't be a level. Weight in a distant band can pull a mark far out, and the centre too.", "Densities of states are of both spins, and are converged to about 5%, except beside narrow peaks and in dips. Those at the Fermi level are averaged over about 0.1 eV, so beside a steep edge they take in its tail.", "The rest of the states lies in shells that aren't named, such as most elements' outer s, or in no orbital, as between the atoms. Most metals' empty p shells aren't projected on, so their neighbours' counts and shares take in part of that weight.", "The empty d shell of Ca is projected on for the shares, and not for the counts.", "The d shell of Ca is wide enough to take in part of the neighbours' states, so its weight at the Fermi level can be too high.", "These states are calculated without spin–orbit coupling, which would split Au 5d and Bi 6p."], "caution": "The crystal's structure or ground state is in some doubt; see the notes after the results.", "values": {"filled_shells": {"Au 5d": {"electrons_per_atom": 9.8, "centre_eV": -4.81, "lower_mark_eV": -5.0, "upper_mark_eV": -4.5}, "Bi 6s": {"electrons_per_atom": 1.9, "centre_eV": -11.1, "lower_mark_eV": -11.3, "upper_mark_eV": -9.5}, "Bi 6p": {"electrons_per_atom": 4.9, "centre_eV": -2.64, "lower_mark_eV": -3.6, "upper_mark_eV": -1.3}}, "states_at_the_fermi_level_per_eV_per_atom": 0.34, "mean_states_per_eV_per_atom_in_ranges_from_the_fermi_level": {"−1.5 to 0 eV": 0.42, "−0.3 to 0 eV": 0.35, "0 to 0.3 eV": 0.48, "0 to 1.5 eV": 0.83}, "shares_at_the_fermi_level_percent": {"Ca 3d": 55, "Bi 6p": 4, "Au 5d": 1, "Bi 6s": 1, "the rest": 39}, "states_at_the_fermi_level_per_eV_per_atom_of_its_element": {"Ca 3d": 0.28, "Au 5d": 0.027, "Bi 6s": 0.013, "Bi 6p": 0.088}}, "structure": {"cell": {"a": 5.722, "b": 7.286, "c": 8.977, "beta": 98.07}, "sites": [["Ca", "2e", 0.1469, 0.25, 0.0644], ["Ca", "2e", 0.7946, 0.25, 0.6329], ["Ca", "4f", 0.3371, 0.5088, 0.756], ["Au", "2e", 0.6394, 0.25, 0.9562], ["Bi", "2e", 0.2405, 0.25, 0.4309]], "relaxed_in": "r²SCAN", "starting_structure": "a calculated one from the Alexandria database"}, "ground_state": {"method": "r²SCAN", "program": "our DFT code", "energy_above_hull_meV_per_atom": 89, "magnetic_order": "none"}, "notes_on_the_results": {"notes": ["Within 1.5 eV of the Fermi level the density of states, per eV and atom and averaged over about 0.1 eV, is highest (1.18) at +1.00 eV. Within 1.5 eV of the Fermi level it is lowest (0.17) at the lower end of that range.", "The remaining notes are on the crystal's structure and ground state.", "Started from a learned potential's guess instead, DFT relaxes the crystal into another form, with space group P2_1/m and 32.78 Å³ per atom, which is 15 meV per atom lower, and which the energy above the hull doesn't count."]}, "run_times": {"this_property": ["Our DFT code, r²SCAN single point with density of states, 2 runs (12 atoms, 140 k-points, 864-point k-mesh for the density of states): 39 to 50 s each on 16 vCPUs (AMD EPYC).", "Of these, the runs added for the analysis of the shells (methods run: r²SCAN) used 10 vCPU-minutes.", "Of these, the runs added for the analysis of the Fermi level (methods run: r²SCAN) used 13 vCPU-minutes.", "A calculation may also rest on runs that weren't added for it."]}}